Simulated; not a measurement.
{"formula": "InF4", "space_group": "C2/m", "property": "electric field gradients and quadrupole couplings", "method": {"name": "r²SCAN+rVV10", "program": "dft", "known_error": "In our tests on 74 crystals, 83 quadrupole couplings of various elements lay typically 10% from the measured ones, and within 25% four times in five, though small ones can be far off."}, "notes": ["The gradients are for atoms at rest. Vzz is the tensor's principal value of largest size. A coupling is the size of eQVzz/h, for the isotope's tabulated quadrupole moment Q (Stone, IAEA, INDC(NDS)-0833, 2021). A site's number counts its element's sites in the structure's order.", "Spin–orbit coupling is left out, which can move the gradients at and beside In. In our tests it moved some heavy elements' by next to nothing, and Bi's in Bi₂Se₃ by over half.", "The remaining notes are on the crystal's structure and ground state.", "The gap of a halide in r²SCAN+rVV10 is typically 25 to 35% too narrow, by our tests."], "caution": "Some of these results are doubtful; see the notes after them.", "structure": {"cell": {"a": 5.741, "b": 10.033, "c": 5.496, "beta": 99.31}, "sites": [["In", "4g", 0, 0.1667, 0], ["F", "4i", 0.0824, 0, 0.7996], ["F", "4i", 0.3978, 0, 0.5551], ["F", "8j", 0.1675, 0.2995, 0.7914]], "relaxed_in": "r²SCAN+rVV10", "starting_structure": "a calculated one from the Open Quantum Materials Database"}, "values": {"sites": {"In": {"Vzz_1e21_V_per_m2": 4.4, "asymmetry": 0.28, "Vzz_axis": "at 57° to its shortest bond (to F)", "isotope": "115In", "quadrupole_coupling_size_MHz": 82.2, "highest_NQR_line_MHz": 13.6}, "F1": {"Vzz_1e21_V_per_m2": 8.01, "asymmetry": 0.86}, "F2": {"Vzz_1e21_V_per_m2": 62.0, "asymmetry": 0.01}, "F3": {"Vzz_1e21_V_per_m2": 8.46, "asymmetry": 0.72}}}, "ground_state": {"method": "r²SCAN+rVV10", "program": "dft", "energy_above_hull_meV_per_atom": 114, "magnetic_order": "none"}, "notes_on_the_results": {"notes": ["By Löwdin's projections, In's p orbital along the axis of Vzz holds 0.29 electrons, and the two across it 0.31 each on average. These counts move charge from anions to cations, so they compare only between sites with like neighbours, and to about 0.03 electron. In our tests an imbalance of under 0.2 electron followed the gradient poorly.", "Where the asymmetry is near 1, Vzz's sign and axis say little."]}, "run_times": {"this_property": ["r²SCAN+rVV10 single point with electric field gradients (10 atoms, 240 k-points): 11 s on 4 vCPUs (AMD EPYC).", "r²SCAN+rVV10 single point (10 atoms, 240 k-points): 18 s on 4 vCPUs (AMD EPYC).", "Together these used 1.9 vCPU-minutes."]}}